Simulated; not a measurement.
{"title": "an adsorbed MoCl₄ taking Cl from the terrace, and leaving as MoCl₅, on Mo(110) with 6 Cl on the cell's terrace", "sort": "a metal adatom's uptake of a ligand, and its desorption", "process": "chemical etching, by neutral molecules or atoms in a vacuum, with no ions, light or solvent", "equation": "*MoCl₄ + *Cl → MoCl₅(g)", "notation": "A star marks an atom or group that is bound to the metal, and (g) one molecule in the gas. The adatom is written with every ligand that touches it, whether or not that also touches the terrace.", "surface": "Mo(110), with one Mo adatom as *MoCl₄, and 6 further Cl on the terrace in each cell (5.4 per nm²). A learned potential relaxed 240 arrangements, and DFT 3 of the lowest that have just those ligands on the adatom, a further Cl near it and a whole terrace. The lowest that kept those ligands and the terrace in DFT began the search for paths. But the energies count from a form that r²SCAN+rVV10 puts about 0.41 eV lower. It came from a later check, which compared the minima that DFT had already met with any new ones that a learned potential proposed and DFT relaxed, with the further Cl at any distance. Another may be lower still.", "series": [{"series": "A metal's adatom takes a ligand from the terrace and desorbs (the element that it takes: Cl; the atoms of that element that it already has: 4; its other ligands, which are O atoms: 0; the atoms of that element on the cell's terrace: 6)", "what_changes": "the metal and its face", "here": "Mo on Mo(110)"}, {"series": "A metal's adatom takes a ligand from the terrace and desorbs (the metal and its face: Mo on Mo(110); the element that it takes: Cl; its other ligands, which are O atoms: 0; the atoms of that element on the cell's terrace: 6)", "what_changes": "the atoms of that element that it already has", "here": 4}, {"series": "A metal's adatom takes a ligand from the terrace and desorbs (the metal and its face: Mo on Mo(110); the element that it takes: Cl; the atoms of that element that it already has: 4; its other ligands, which are O atoms: 0)", "what_changes": "the atoms of that element on the cell's terrace", "here": 6}], "method": {"slab": "The slab was cut from the bulk crystal, with 4 atomic layers. The lowest 2 are held at the bulk's places. For this record DFT relaxed all but the 32 held atoms of the slab's 75 (Mo₆₅Cl₁₀), in a periodic cell of 10.89 by 10.89 Å at 109° (1.12 nm²) that is 25 Å high.", "dft": "Plane-wave PAW DFT, with a cutoff of 510 eV (around which the plane waves fade out), a 3×3 mesh of k-points centred on Γ, Gaussian smearing of 0.2 eV and a dipole correction. Each gas is one molecule in a box, at the same cutoff. Structures were converged on r²SCAN+rVV10's own forces, to 0.03 eV/Å unless a doubt says otherwise, by our optimiser, in which a learned potential only chooses the next point. Each energy is then a single point with a search for lower electronic states, magnetic ones included. The values in rev-vdW-DF2 and RPBE are such single points on r²SCAN+rVV10's structures, and not those methods' own minima or saddles. RPBE has no dispersion term, so can put a state that dispersion binds, as it does a large adsorbed molecule, far too high.", "search": "Paths were searched with the potential PET-MAD (PET-MAD-S 1.6, learned from r²SCAN without spin), with D3(BJ) added. From 4 choices of reacting atoms it relaxed 348 poses with the bonds half made, tried to climb from 3 of them to saddles, and drove the bonds from 56 other starts, and found 7 paths, repeats included. The choices were of these sorts: with Cl pulled along the terrace; with Cl pulled off the terrace. 2 of the lowest paths were then tried in DFT. Each saddle has a negative curvature in DFT, and was followed down on both sides. A lower path, or another reaction altogether, may exist. Beside those counts, a second search from 40 new starts, with another learned potential, offered DFT two further paths. DFT's choice at that stage came from it. A further search with the first potential set a terrace's Cl down all around the group, and pulled it in from 3 places where it came to rest. That gave no path, or none that looked clearly better, for DFT to follow. The path from those searches leaves out a move of over 1 Å on the terrace. So a learned potential tried 94 hops, turns and uptakes, in search of a whole route, with any minima that the terrace's symmetry or an exchange of like atoms relates taken as one. DFT sized 1 route, by a few steps of relaxation at new minima, and across the proposed modes of new saddles. The record gives the best that DFT then followed, with each saddle converged and followed down on both sides. Not every saddle's vibrations were calculated, and at those without, only a few directions were tested for a second negative curvature.", "zero_point_terms": "They are harmonic, from the vibrations of 9 atoms at and around the reacting bonds, with all the others held.", "warnings": "The optimiser's points go through the program's interface for dynamics, which can warn of a trajectory's energy whenever the search jumps to an unrelated structure. A real change of electronic state at a given structure shows against its single point, and is then listed as a doubt."}, "known_errors": ["This sort of step hasn't been checked against measurements. In a related check of 14 measured bonds of H, O, Cl and I atoms to metals, r²SCAN+rVV10 overbound by a mean 12% (28% in the four with a halogen), where RPBE erred by 5%.", "In 25 such steps whose site and path were searched again, from other seeds and harder, the barrier moved by a mean 0.09 eV (16%). It fell by 0.1 to 0.2 eV in four, and rose by 0.1 to 0.5 eV in six. ", "Energies are electronic ones, extrapolated to no smearing, with no zero-point, thermal or entropy terms and no spin–orbit coupling. They hold for this slab and coverage, and the slab's size wasn't varied for this case.", "The adatom stands for one that a step edge, an ion or earlier etching has supplied, and the cost of making it isn't included. Real metals often etch through a thicker reacted layer, or as dimers and trimers, which weren't calculated."], "doubts": ["The leaving molecule has an open shell, for which semilocal DFT without spin–orbit coupling is less sure. That bears only on the energies to the gas."], "reacting_bonds": {"mechanism_searched": "The adatom binds one more Cl, which may also stay bound to the terrace. The path ends at the adsorbed MoCl₅, if that has a minimum, and the desorption is then given only as an energy.", "bonds_to_form": ["Mo65–Cl71"], "bonds_free_to_break_or_stay": ["Mo51–Cl71", "Mo52–Cl71", "Mo56–Cl71"]}, "outcome": "Three saddles were found on the path. The step's largest rise is from the surface before the step to the products apart. At the path's end the new ligand is on 1 terrace atom.", "values": [{"quantity": "barrier", "definition": "The energy of saddle 3 less that of the surface before the step. It's the path's largest rise from a minimum to a later saddle. Each method takes its own largest such value, among the sound states that it calculated, so in rev-vdW-DF2 and RPBE it's from the surface before the step to saddle 1.", "eV": {"r²SCAN+rVV10": 0.87, "rev-vdW-DF2": 0.74, "RPBE": 0.87}, "agreement": "The slab's 2 methods with dispersion span 0.13 eV, or 15% of r²SCAN+rVV10's value.", "zero_point_term_to_add_eV": {"r²SCAN+rVV10": -0.01}}, {"quantity": "reverse barrier", "definition": "The energy of saddle 3 less that of the path's end. It's the largest such rise on the way back from the path's end, from a minimum that has the new bond, and before any clearly lower one that lacks it.", "eV": {"r²SCAN+rVV10": 0.08, "rev-vdW-DF2": 0.09, "RPBE": 0.13}, "agreement": "The slab's 2 methods with dispersion span 0.01 eV.", "zero_point_term_to_add_eV": {"r²SCAN+rVV10": -0.01}}, {"quantity": "largest rise", "definition": "Each method's own largest rise from one state to a later one, between the reactants and the products, among the states that it calculated. In r²SCAN+rVV10 it's from the surface before the step to the products apart.", "eV": {"r²SCAN+rVV10": 6.78, "rev-vdW-DF2": 6.07, "RPBE": 3.35}, "agreement": "The slab's 2 methods with dispersion span 0.71 eV, or 10% of r²SCAN+rVV10's value.", "zero_point_term_to_add_eV": {"r²SCAN+rVV10": -0.03}}, {"quantity": "reaction energy", "definition": "The energy of the products apart less that of the surface before the step. It's negative where the step releases energy. The surface after is the lowest of 3 relaxed forms.", "eV": {"r²SCAN+rVV10": 6.78, "rev-vdW-DF2": 6.07, "RPBE": 3.35}, "agreement": "The slab's 2 methods with dispersion agree on the sign, and span 0.71 eV, or 10% of r²SCAN+rVV10's value. RPBE, without dispersion, has the same sign as r²SCAN+rVV10.", "zero_point_term_to_add_eV": {"r²SCAN+rVV10": -0.03}}, {"quantity": "reaction energy before anything leaves", "definition": "The energy of the path's end less that of the surface before the step. The path's end may not be the adsorbed product's lowest form.", "eV": {"r²SCAN+rVV10": 0.78, "rev-vdW-DF2": 0.59, "RPBE": 0.27}, "agreement": "The slab's 2 methods with dispersion agree on the sign, and span 0.19 eV, or 24% of r²SCAN+rVV10's value. RPBE, without dispersion, has the same sign as r²SCAN+rVV10.", "zero_point_term_to_add_eV": {"r²SCAN+rVV10": 0.0}}, {"quantity": "desorption energy of what leaves", "definition": "The energy of the products apart less that of the path's end. It includes the surface's relaxation afterwards, and no barrier to it was searched for. The path's end may not be the adsorbed product's lowest form.", "eV": {"r²SCAN+rVV10": 6.0, "rev-vdW-DF2": 5.49, "RPBE": 3.08}, "agreement": "The slab's 2 methods with dispersion agree on the sign, and span 0.51 eV, or 8% of r²SCAN+rVV10's value. RPBE, without dispersion, has the same sign as r²SCAN+rVV10.", "zero_point_term_to_add_eV": {"r²SCAN+rVV10": -0.03}}, {"quantity": "reaction energy to the lowest adsorbed product found", "definition": "The energy of the lowest adsorbed product of a separate search, to which no path is given, less that of the surface before the step. In it the adatom is on 4 terrace atoms, and has Cl at 2.38 Å (clear of the terrace), Cl at 2.46 Å (on 1 terrace atom), Cl at 2.46 Å (on 1 terrace atom), Cl at 2.48 Å (on 2 terrace atoms) and Cl at 2.50 Å (on 2 terrace atoms).", "eV": {"r²SCAN+rVV10": 0.23, "rev-vdW-DF2": 0.13, "RPBE": -0.26}, "agreement": "The slab's 2 methods with dispersion agree on the sign, and span 0.10 eV, or 43% of r²SCAN+rVV10's value. RPBE, without dispersion, has the opposite sign to r²SCAN+rVV10."}, {"quantity": "desorption energy from the lowest adsorbed product found", "definition": "The energy of the products apart less that of this adsorbed product. No barrier to it was searched for.", "eV": {"r²SCAN+rVV10": 6.55, "rev-vdW-DF2": 5.94, "RPBE": 3.61}, "agreement": "The slab's 2 methods with dispersion agree on the sign, and span 0.61 eV, or 9% of r²SCAN+rVV10's value. RPBE, without dispersion, has the same sign as r²SCAN+rVV10."}], "rate_constants": {"about": "log₁₀ of rates in s⁻¹ over one saddle at one site, by harmonic transition-state theory. Each takes its method's energies, and r²SCAN+rVV10's quantum vibrations of the atoms that the zero-point terms cover, with those under 50 cm⁻¹ raised to that. The spread is that of the methods with dispersion. It isn't the whole error, since tunnelling, other paths, anharmonic motion and the other atoms' entropy are left out. None is given where a barrier is too low for the theory, or from a molecule that the method binds by under 3kT. They haven't been checked against measurements, and aren't rates of growth or etching.", "tables": [{"of": "From the surface before the step over saddle 3. The products lie above this saddle, so the whole step can be far slower. In rev-vdW-DF2 and RPBE another of the path's rises is larger, so there the step can be slower than this.", "rates": [{"celsius": 25, "log10_per_second": {"r²SCAN+rVV10": -1.6, "rev-vdW-DF2": 1.5, "RPBE": 6.3}, "spread_in_decades": 3.1}, {"celsius": 250, "log10_per_second": {"r²SCAN+rVV10": 4.7, "rev-vdW-DF2": 6.5, "RPBE": 9.2}, "spread_in_decades": 1.8}, {"celsius": 600, "log10_per_second": {"r²SCAN+rVV10": 8.0, "rev-vdW-DF2": 9.1, "RPBE": 10.7}, "spread_in_decades": 1.1}]}, {"of": "Backwards from the path's end over saddle 3.", "rates": [{"celsius": 25, "log10_per_second": {"r²SCAN+rVV10": 11.4, "rev-vdW-DF2": 11.2, "RPBE": 10.6}, "spread_in_decades": 0.2}, {"celsius": 250, "log10_per_second": {"r²SCAN+rVV10": 12.0, "rev-vdW-DF2": 11.9, "RPBE": 11.5}, "spread_in_decades": 0.1}, {"celsius": 600, "log10_per_second": {"r²SCAN+rVV10": 12.3, "rev-vdW-DF2": 12.2, "RPBE": 12.0}, "spread_in_decades": 0.1}]}]}, "notes": ["In the surface after the step the other adsorbed Cl atoms are in the lowest arrangement that was relaxed for this record, so the energies to the gas include their rearranging."], "states": {"about": "All of these are r²SCAN+rVV10's, unless a key names another method. An atom's number is its place in the cell, and a bonded neighbour is any atom within about 1.3 times the sum of the covalent radii, which at a saddle can be a mere contact. Energies count from the surface before the step, with any arriving gas far away. An imaginary wavenumber is from DFT's curvature along a direction that the optimiser's model gave, so its size is a lower limit. Atoms' moments are Hirshfeld's. Where a molecule has no bound empty level, its LUMO is a state of its box. A d band's centre is taken from 10 eV below the Fermi level to 5 eV above. The dipole is the whole cell's, and is positive where its positive end is on top.", "in_order": [{"state": "the surface before the step", "is": "a minimum", "energy_eV": 0.0, "lengths_Å": {"Mo65–Cl71": 5.37, "Mo51–Cl71": 2.61, "Mo52–Cl71": 3.46, "Mo56–Cl71": 2.52}, "bonded_neighbours_Å": {"Mo51": "Cl71 2.61, Cl74 2.67, 10 Mo at 2.62 to 3.19", "Mo52": "Cl68 2.53, 11 Mo at 2.62 to 3.42", "Mo56": "Cl70 2.52, Cl71 2.52, 10 Mo at 2.71 to 3.16", "Mo65": "Mo64 2.30, Mo60 3.42, Mo52 3.42, Mo61 3.43, Mo63 3.43, Cl69 2.44, Cl68 2.44, Cl66 2.45, Cl67 2.45", "Cl71": "Mo55 2.47, Mo56 2.52, Mo51 2.61"}, "bader_charges_e": {"Mo51": 0.31, "Mo52": 0.27, "Mo56": 0.33, "Mo65": 1.13, "Cl71": -0.59}, "moments_muB": {"cell": 1.1, "Mo51": -0.03, "Mo52": 0.01, "Mo56": -0.01, "Mo65": 1.09, "Cl71": 0.0}, "work_function_eV": 4.69, "d_band_centres_from_the_fermi_level_eV": {"Mo51": -0.61, "Mo52": -0.54, "Mo56": -0.67, "Mo65": -0.43}, "dipole_e_Å": 0.05}, {"state": "the path's start", "is": "a minimum", "energy_eV": 0.0, "lengths_Å": {"Mo65–Cl71": 5.37, "Mo51–Cl71": 2.61, "Mo52–Cl71": 3.46, "Mo56–Cl71": 2.52}}, {"state": "saddle 1", "is": "a saddle", "energy_eV": 0.84, "lengths_Å": {"Mo65–Cl71": 4.78, "Mo51–Cl71": 2.53, "Mo52–Cl71": 3.04, "Mo56–Cl71": 2.53}, "angles_deg": {"Mo51–Cl71–Mo65": 74, "Mo52–Cl71–Mo65": 43, "Mo56–Cl71–Mo65": 95}, "imaginary_wavenumber_per_cm": 31, "bonded_neighbours_Å": {"Mo51": "Cl71 2.53, Cl74 2.68, 10 Mo at 2.62 to 3.37", "Mo52": "Cl68 2.56, 11 Mo at 2.67 to 3.29", "Mo56": "Cl70 2.52, Cl71 2.53, 10 Mo at 2.65 to 3.37", "Mo65": "Mo64 2.30, Mo52 3.29, Mo63 3.39, Mo61 3.40, Cl68 2.41, Cl69 2.42, Cl66 2.45, Cl67 2.45", "Cl71": "Mo56 2.53, Mo51 2.53, Mo55 2.61"}, "bader_charges_e": {"Mo51": 0.29, "Mo52": 0.25, "Mo56": 0.31, "Mo65": 1.08, "Cl71": -0.6}, "moments_muB": {"cell": 1.11, "Mo51": 0.0, "Mo52": -0.03, "Mo56": 0.0, "Mo65": 1.03, "Cl71": 0.0}, "work_function_eV": 4.64, "dipole_e_Å": 0.08, "other_bonds_since_the_reactants": "Mo49–Cl68, Mo59–Cl69 and Mo60–Cl70 formed, and Mo49–Cl72 and Mo53–Cl70 parted"}, {"state": "intermediate 1", "is": "a minimum", "energy_eV": 0.61, "lengths_Å": {"Mo65–Cl71": 4.33, "Mo51–Cl71": 2.51, "Mo52–Cl71": 2.54, "Mo56–Cl71": 2.51}, "other_bonds_since_the_reactants": "Mo49–Cl68, Mo59–Cl69 and Mo60–Cl70 formed, and Mo49–Cl72, Mo53–Cl70, Mo55–Cl71 and Mo59–Cl75 parted"}, {"state": "saddle 2", "is": "a saddle", "energy_eV": 0.86, "lengths_Å": {"Mo65–Cl71": 4.33, "Mo51–Cl71": 2.53, "Mo52–Cl71": 2.54, "Mo56–Cl71": 2.49}, "angles_deg": {"Mo51–Cl71–Mo65": 90, "Mo52–Cl71–Mo65": 52, "Mo56–Cl71–Mo65": 114}, "imaginary_wavenumber_per_cm": 40, "bonded_neighbours_Å": {"Mo51": "Cl71 2.53, Cl74 2.61, 10 Mo at 2.68 to 3.20", "Mo52": "Cl71 2.54, Cl68 2.83, 11 Mo at 2.68 to 3.41", "Mo56": "Cl71 2.49, Cl70 2.54, 10 Mo at 2.67 to 3.20", "Mo65": "Mo64 2.31, Mo61 3.24, Mo52 3.41, Mo60 3.45, Cl67 2.37, Cl66 2.42, Cl68 2.46, Cl69 2.50", "Cl71": "Mo56 2.49, Mo51 2.53, Mo52 2.54"}, "bader_charges_e": {"Mo51": 0.32, "Mo52": 0.3, "Mo56": 0.32, "Mo65": 1.07, "Cl71": -0.58}, "moments_muB": {"cell": 0.93, "Mo51": 0.0, "Mo52": -0.01, "Mo56": 0.0, "Mo65": 0.98, "Cl71": 0.0}, "work_function_eV": 4.77, "dipole_e_Å": 0.0, "other_bonds_since_the_reactants": "Mo49–Cl68, Mo58–Cl72, Mo59–Cl69, Mo60–Cl70 and Mo63–Cl73 formed, and Mo49–Cl72, Mo53–Cl70, Mo55–Cl71, Mo57–Cl73 and Mo59–Cl75 parted"}, {"state": "intermediate 2", "is": "a minimum", "energy_eV": 0.48, "lengths_Å": {"Mo65–Cl71": 3.9, "Mo51–Cl71": 2.54, "Mo52–Cl71": 2.47, "Mo56–Cl71": 2.51}, "bonded_neighbours_Å": {"Mo51": "Cl71 2.54, Cl74 2.57, 10 Mo at 2.67 to 3.14", "Mo52": "Cl71 2.47, 11 Mo at 2.63 to 3.20", "Mo56": "Cl71 2.51, Cl70 2.55, 10 Mo at 2.68 to 3.13", "Mo65": "Cl67 2.31, Cl68 2.38, Cl66 2.39, Cl69 2.54, Mo64 2.54, Mo49 2.89, Mo61 3.08, Mo52 3.17", "Cl71": "Mo52 2.47, Mo56 2.51, Mo51 2.54"}, "bader_charges_e": {"Mo51": 0.31, "Mo52": 0.26, "Mo56": 0.32, "Mo65": 1.06, "Cl71": -0.59}, "moments_muB": {"cell": 0.86, "Mo51": -0.01, "Mo52": 0.0, "Mo56": -0.01, "Mo65": 0.9, "Cl71": 0.0}, "work_function_eV": 4.91, "dipole_e_Å": -0.08, "other_bonds_since_the_reactants": "Mo49–Mo65, Mo49–Cl68, Mo58–Cl72, Mo59–Cl69, Mo60–Cl70, Mo63–Cl73 and Mo64–Cl69 formed, and Mo49–Cl72, Mo52–Cl68, Mo53–Cl70, Mo55–Cl71, Mo57–Cl73, Mo63–Mo65 and Mo63–Cl67 parted"}, {"state": "saddle 3", "is": "a saddle", "energy_eV": 0.87, "lengths_Å": {"Mo65–Cl71": 3.0, "Mo51–Cl71": 2.64, "Mo52–Cl71": 2.44, "Mo56–Cl71": 3.35}, "angles_deg": {"Mo51–Cl71–Mo65": 122, "Mo52–Cl71–Mo65": 68, "Mo56–Cl71–Mo65": 113}, "imaginary_wavenumber_per_cm": 57, "bonded_neighbours_Å": {"Mo51": "Cl74 2.56, Cl71 2.64, 10 Mo at 2.59 to 3.20", "Mo52": "Cl71 2.44, 11 Mo at 2.66 to 3.20", "Mo56": "Cl70 2.54, 10 Mo at 2.63 to 3.12", "Mo65": "Cl67 2.34, Cl68 2.36, Cl66 2.40, Cl69 2.62, Mo64 2.57, Mo49 2.91, Mo52 3.07, Mo61 3.14", "Cl71": "Mo52 2.44, Mo51 2.64"}, "bader_charges_e": {"Mo51": 0.32, "Mo52": 0.25, "Mo56": 0.21, "Mo65": 1.15, "Cl71": -0.6}, "moments_muB": {"cell": 0.93, "Mo51": 0.0, "Mo52": -0.01, "Mo56": -0.01, "Mo65": 0.96, "Cl71": 0.0}, "work_function_eV": 5.31, "dipole_e_Å": -0.33, "other_bonds_since_the_reactants": "Mo49–Mo65, Mo49–Cl68, Mo58–Cl72, Mo59–Cl69, Mo60–Cl70, Mo63–Cl73 and Mo64–Cl69 formed, and Mo49–Cl72, Mo52–Cl68, Mo53–Cl70, Mo55–Cl71, Mo57–Cl73, Mo60–Mo65, Mo63–Mo65 and Mo63–Cl67 parted"}, {"state": "the path's end", "is": "a minimum", "energy_eV": 0.78, "lengths_Å": {"Mo65–Cl71": 2.5, "Mo51–Cl71": 3.41, "Mo52–Cl71": 2.42, "Mo56–Cl71": 3.68}, "bonded_neighbours_Å": {"Mo51": "Cl74 2.55, 10 Mo at 2.65 to 3.17", "Mo52": "Cl71 2.42, 11 Mo at 2.68 to 3.21", "Mo56": "Cl70 2.52, 10 Mo at 2.63 to 3.17", "Mo65": "Cl68 2.37, Cl67 2.37, Cl66 2.46, Cl71 2.50, Cl69 2.64, Mo64 2.62, Mo49 2.88, Mo61 3.08, Mo52 3.12", "Cl71": "Mo52 2.42, Mo65 2.50"}, "bader_charges_e": {"Mo51": 0.21, "Mo52": 0.29, "Mo56": 0.19, "Mo65": 1.22, "Cl71": -0.58}, "moments_muB": {"cell": 0.99, "Mo51": -0.02, "Mo52": 0.01, "Mo56": -0.02, "Mo65": 1.0, "Cl71": 0.03}, "work_function_eV": 5.51, "dipole_e_Å": -0.45, "other_bonds_since_the_reactants": "Mo49–Mo65, Mo49–Cl68, Mo58–Cl72, Mo59–Cl69, Mo60–Cl70, Mo63–Cl73 and Mo64–Cl69 formed, and Mo49–Cl72, Mo52–Cl68, Mo53–Cl70, Mo55–Cl71, Mo57–Cl73, Mo60–Mo65, Mo63–Mo65 and Mo63–Cl67 parted"}, {"state": "the surface after the step", "is": "a minimum", "bonded_neighbours_Å": {"Mo51": "10 Mo at 2.61 to 3.14", "Mo52": "Cl72 2.59, 10 Mo at 2.60 to 3.18", "Mo56": "Cl73 2.49, 10 Mo at 2.57 to 3.19"}, "bader_charges_e": {"Mo51": 0.01, "Mo52": 0.12, "Mo56": 0.17}, "work_function_eV": 4.49, "dipole_e_Å": 0.19}, {"state": "the leaving gas", "is": "a molecule of MoCl₅", "lengths_Å": {"Mo65–Cl71": 2.31}, "bonded_neighbours_Å": {"Mo65": "Cl66 2.22, Cl68 2.24, Cl69 2.24, Cl67 2.31, Cl71 2.31", "Cl71": "Mo65 2.31"}, "bader_charges_e": {"Mo65": 2.08, "Cl71": -0.46}, "moments_muB": {"molecule": 1.0, "Mo65": 0.79}, "homo_lumo_gap_eV": {"r²SCAN+rVV10": 0.49}}]}, "structures": {"about": "Positions in Å of the reacting groups and the atoms that hold them, with the vacuum along +z. The minima and saddles are r²SCAN+rVV10's. The slab is periodic in its plane, so two bonded atoms may be printed a cell apart.", "the path's start": "Mo49 3.63 5.18 12.50; Mo51 5.33 0.07 12.65; Mo52 4.51 2.55 12.68; Mo55 8.21 -0.01 12.65; Mo56 7.26 2.57 12.67; Mo59 0.00 -0.05 12.50; Mo60 -0.88 2.58 12.68; Mo61 0.92 5.12 12.68; Mo63 2.71 0.01 12.68; Mo64 1.82 2.57 12.49; Mo65 1.81 2.57 14.79; Cl66 1.42 4.96 15.14; Cl67 2.21 0.17 15.14; Cl68 4.21 2.85 15.18; Cl69 -0.58 2.28 15.17; Cl71 6.92 0.91 14.54", "saddle 1": "Mo49 3.62 5.12 12.60; Mo51 5.34 -0.06 12.59; Mo52 4.63 2.56 12.65; Mo55 8.10 0.03 12.61; Mo56 7.29 2.69 12.63; Mo59 0.04 -0.01 12.66; Mo60 -0.90 2.60 12.72; Mo61 0.94 5.12 12.67; Mo63 2.70 0.05 12.69; Mo64 1.79 2.55 12.47; Mo65 2.09 2.68 14.74; Cl66 1.10 4.87 15.20; Cl67 2.93 0.42 15.19; Cl68 4.23 3.77 14.87; Cl69 -0.07 1.60 14.99; Cl71 6.59 1.09 14.46", "saddle 2": "Mo49 3.61 5.17 12.61; Mo51 5.42 0.04 12.63; Mo52 4.56 2.59 12.69; Mo55 8.16 -0.01 12.57; Mo56 7.31 2.62 12.68; Mo59 0.04 0.07 12.56; Mo60 -0.92 2.53 12.76; Mo61 0.84 5.18 12.68; Mo63 2.67 0.07 12.73; Mo64 1.83 2.56 12.46; Mo65 1.87 2.92 14.75; Cl66 0.76 5.03 15.19; Cl67 3.00 0.95 15.46; Cl68 3.96 4.22 14.92; Cl69 -0.12 1.41 14.92; Cl71 6.00 1.61 14.53", "saddle 3": "Mo49 3.67 5.15 12.73; Mo51 5.47 0.06 12.76; Mo52 4.47 2.61 12.60; Mo55 8.05 0.09 12.56; Mo56 7.26 2.61 12.59; Mo59 -0.05 0.00 12.62; Mo60 -0.91 2.57 12.67; Mo61 0.95 5.13 12.69; Mo63 2.66 -0.04 12.52; Mo64 1.81 2.51 12.56; Mo65 2.54 3.47 14.82; Cl66 0.79 5.08 15.15; Cl67 2.59 2.79 17.06; Cl68 4.07 5.24 15.15; Cl69 0.54 1.79 14.65; Cl71 4.93 1.65 14.80", "the path's end": "Mo49 3.66 5.16 12.72; Mo51 5.42 0.01 12.63; Mo52 4.49 2.56 12.69; Mo55 8.07 0.09 12.55; Mo56 7.25 2.59 12.59; Mo59 -0.04 0.01 12.61; Mo60 -0.90 2.58 12.67; Mo61 0.95 5.13 12.68; Mo63 2.68 -0.03 12.53; Mo64 1.82 2.52 12.58; Mo65 2.51 3.61 14.86; Cl66 0.65 5.19 15.11; Cl67 2.28 3.20 17.18; Cl68 3.92 5.49 15.13; Cl69 0.58 1.82 14.66; Cl71 4.57 2.21 15.08"}, "run_times": ["search for an adatom's site with the learned potential PET-MAD and D3(BJ), 2 runs (75 atoms): 721 to 765 s each on 16 vCPUs (AMD EPYC).", "r²SCAN+rVV10 relaxation, with the learned potential PET-MAD choosing the steps, 3 runs (75 atoms): 174 to 257 s each on 16 vCPUs (AMD EPYC, Intel Xeon).", "r²SCAN+rVV10 single point, with a search for lower electronic states, 3 runs (75 atoms): 844 to 1,030 s each on 16 vCPUs (AMD EPYC, Intel Xeon).", "r²SCAN+rVV10 relaxation, with the learned potential PET-MAD choosing the steps, 13 runs (69 to 75 atoms): 272 to 1,668 s each on 32 vCPUs (AMD EPYC, AMD EPYC 9755, Intel Xeon, Intel Xeon 6975P-C, Intel Xeon Platinum 8488C).", "r²SCAN+rVV10 single point, with a search for lower electronic states, 23 runs (69 to 75 atoms): 209 to 670 s each on 32 vCPUs (AMD EPYC, AMD EPYC 9755, Intel Xeon, Intel Xeon 6975P-C, Intel Xeon Platinum 8488C).", "r²SCAN+rVV10 relaxations of a molecule in the DFT code, from several shapes and spins (6 atoms): 327 s on 8 vCPUs (AMD EPYC).", "starts for a second search with the learned potential PET-MAD and D3(BJ), 2 runs (75 atoms): 260 to 346 s each on 8 vCPUs (AMD EPYC).", "searches for saddles and their ends with a learned potential, and not DFT, 7 runs (75 atoms): 13 to 82 s each on one shared H100.", "single points on a second search's paths with the learned potential PET-MAD and D3(BJ), 2 runs (75 atoms): 93 to 119 s each on 4 vCPUs (AMD EPYC, Intel Xeon).", "search for the step's paths with the learned potential PET-MAD and D3(BJ), 2 runs (75 atoms): 2,076 to 3,209 s each on 16 vCPUs (Intel Xeon).", "r²SCAN+rVV10 search for saddles and their ends in the DFT code, with the learned potential PET-MAD choosing the steps, 2 runs (75 atoms): 2,712 to 9,451 s each on 32 vCPUs (AMD EPYC, AMD EPYC 9755).", "relaxations with the learned potential PET-MAD and D3(BJ) (69 atoms): 361 s on 8 vCPUs (AMD EPYC).", "r²SCAN+rVV10 relaxation of a molecule in the DFT code, with the learned potential PET-MAD choosing the steps, 2 runs (6 atoms): 66 to 121 s each on 8 vCPUs (AMD EPYC).", "r²SCAN+rVV10 single point of a molecule in the DFT code, with a search for lower electronic states, 2 runs (6 atoms): 48 to 58 s each on 8 vCPUs (AMD EPYC).", "rev-vdW-DF2 single point of a molecule in the DFT code, with a search for lower electronic states (6 atoms): 34 s on 8 vCPUs (AMD EPYC).", "RPBE single point of a molecule in the DFT code, with a search for lower electronic states (6 atoms): 19 s on 8 vCPUs (AMD EPYC).", "rev-vdW-DF2 single point, with a search for lower electronic states, 3 runs (75 atoms): 266 to 355 s each on 32 vCPUs (AMD EPYC 9755).", "RPBE single point, with a search for lower electronic states, 3 runs (75 atoms): 242 to 266 s each on 32 vCPUs (AMD EPYC 9755).", "rev-vdW-DF2 single points on 4 structures in the DFT code, with a search for lower electronic states (75 atoms): 781 s on 32 vCPUs (Intel Xeon).", "RPBE single points on 4 structures in the DFT code, with a search for lower electronic states (75 atoms): 581 s on 32 vCPUs (Intel Xeon).", "r²SCAN+rVV10 force constants by finite differences in the DFT code (69 atoms): 733 s on 16 vCPUs (Intel Xeon).", "r²SCAN+rVV10 force constants by finite differences in the DFT code, 9 runs (75 atoms): 1,693 to 4,448 s each on 32 vCPUs (AMD EPYC, AMD EPYC 9755, Intel Xeon, Intel Xeon 6975P-C).", "r²SCAN+rVV10 force constants by finite differences in the DFT code (6 atoms): 435 s on 8 vCPUs (Intel Xeon).", "search for paths from an adatom's other sides with the learned potential PET-MAD and D3(BJ) (75 atoms): 1,195 s on 16 vCPUs (AMD EPYC).", "relaxations with a learned potential, and not DFT (75 atoms): 1 s on one shared H100.", "r²SCAN+rVV10 rough relaxation of a proposed saddle across its mode in the DFT code, with the learned potential PET-MAD choosing the steps, 3 runs (75 atoms): 334 to 683 s each on 32 vCPUs (AMD EPYC 9755, Intel Xeon 6975P-C).", "r²SCAN+rVV10 rough relaxation of a proposed minimum in the DFT code, with the learned potential PET-MAD choosing the steps, 4 runs (75 atoms): 441 to 831 s each on 32 vCPUs (AMD EPYC 9755).", "rev-vdW-DF2 single points on 5 structures in the DFT code, with a search for lower electronic states (75 atoms): 1,523 s on 32 vCPUs (AMD EPYC 9755).", "RPBE single points on 5 structures in the DFT code, with a search for lower electronic states (75 atoms): 1,351 s on 32 vCPUs (AMD EPYC 9755)."]}